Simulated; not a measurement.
{"formula": "CuMg9O10", "space_group": "C2/m", "property": "magnetic ordering temperature, exchange couplings and magnons", "method": {"name": "r²SCAN fit to collinear orders' energies, with a classical Monte Carlo", "program": "The DFT code and UppASD 6.0.2", "known_error": "Our tests had too few crystals with such spins to give its error."}, "notes": ["The couplings are from the energies of collinear orders, with the relaxed crystal held. 16 runs were made, in cells of up to 80 atoms. The k-meshes have 96 to 216 points.", "The magnons are from linear spin-wave theory without anisotropy.", "This fit gave KCuF₃ five times its measured temperature, so with spins on Cu its temperatures may be far too high.", "The Curie–Weiss temperature is much rougher than an ordering temperature, and can have the wrong sign where couplings compete.", "A coupling's neighbours are the number of such pairs that an atom of its first site has, on average.", "With the same couplings, quantum spins S would have mean-field and Curie–Weiss temperatures (S + 1)/S times as large as these classical ones.", "The remaining notes are on the crystal's structure and ground state.", "r²SCAN can choose the wrong magnetic order, or give one to a crystal that really has none."], "caution": "Some of these results are doubtful; see the notes after them.", "values": {"neel_temperature_K": 7.3, "mean_field_temperature_K": 19, "curie_weiss_temperature_K": 7.0, "model_keeps_the_order": true, "magnon_bandwidth_meV": 17, "fastest_magnon_speed_km_per_s": 3.0, "slowest_magnon_speed_km_per_s": 0.15, "mean_spins_with_what_they_induce_μB": {"Cu": 1.0}, "chief_couplings": [{"pair": "Cu–Cu", "distance_Å": 2.99, "neighbours": 2, "spins": "parallel", "J_meV": 1.8}, {"pair": "Cu–Cu", "distance_Å": 5.99, "neighbours": 2, "spins": "parallel", "J_meV": -0.11}, {"pair": "Cu–Cu", "distance_Å": 6.59, "neighbours": 4, "spins": "opposed", "J_meV": -0.39}, {"pair": "Cu–Cu", "distance_Å": 9.9, "neighbours": 2, "spins": "opposed", "J_meV": 0.0}]}, "structure": {"cell": {"a": 12.826, "b": 2.993, "c": 9.899, "beta": 101.32}, "sites": [["Cu", "2a", 0, 0, 0], ["Mg", "2d", 0, 0.5, 0.5], ["Mg", "4i", 0.1009, 0, 0.3022], ["Mg", "4i", 0.1995, 0, 0.6004], ["Mg", "4i", 0.3023, 0, 0.898], ["Mg", "4i", 0.403, 0, 0.2004], ["O", "4i", 0.0498, 0, 0.6493], ["O", "4i", 0.1468, 0, 0.9523], ["O", "4i", 0.2517, 0, 0.2484], ["O", "4i", 0.3491, 0, 0.5487], ["O", "4i", 0.4468, 0, 0.8408]], "relaxed_in": "r²SCAN", "starting_structure": "a calculated one from the Materials Project"}, "ground_state": {"method": "r²SCAN", "program": "dft", "energy_above_hull_meV_per_atom": 29, "magnetic_order": "antiferromagnetic"}, "notes_on_the_results": {"notes": ["They are fitted to E = −Σ J e·e over pairs of unit vectors, so a positive J favours parallel spins. There are 4 couplings, out to 9.9 Å, which take in those of longer bonds. The fit misses the energies by 0.00 meV per spin, where those energies span 4.4 meV per spin.", "All of one atom's couplings add up to: Cu +4.92 meV. In such a sum each counts as positive where it favours this order. In the model, parallel spins lie 1.6 meV per spin above this order, with the structure held.", "In the model this order is stable against every small turn, so no spiral, canting or other order lies lower.", "In one direction its order has next to no stiffness, since its layers or chains are hardly coupled or since couplings cancel, and a lone layer or chain of such spins never quite orders. So the Monte Carlo's figure is only an estimate: the temperature at which the order spreads across the finite sample that was simulated, or across one of its layers. Whether and where the real crystal orders would depend on its anisotropy and on quantum fluctuations, which are left out.", "The remaining notes are on the crystal's structure and ground state.", "Without a U, the gap in r²SCAN of a compound with moments on an open d shell can be several times too narrow."]}, "run_times": {"this_property": ["r²SCAN single point, 4 runs (40 atoms, spin-polarised): from 1.9 min (160 k-points) to 5.2 min (180 k-points) on 4 vCPUs (Intel Xeon), summing to 14 min.", "r²SCAN single point, 12 runs (spin-polarised): from 1.9 min (40 atoms, 216 k-points) to 8.1 min (80 atoms, 96 k-points) on 16 vCPUs (Intel Xeon), summing to 49 min.", "UppASD, classical Heisenberg Monte Carlo temperature scan with the model's ground state and spin waves (2 spins and 10 couplings per cell, supercells of some thousands of spins): 23 s on 16 vCPUs (AMD EPYC).", "Together these used 14 vCPU-hours."]}}